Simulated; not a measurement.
{"formula": "Ba2HfMoO6", "space_group": "I4/mmm", "property": "lattice thermal conductivity", "of": {"temperature_K": 600}, "method": {"name": "the phonons' Boltzmann equation with three-phonon, four-phonon and isotope scattering but none by spins, and wave-like tunnelling between branches, on forces from r²SCAN+U", "program": "The DFT code, phono3py 4.13 and FourPhonon 1.3, with our own scripts for the force constants", "known_error": "Our test against measurement left out runs that failed such a check."}, "notes": ["The crystal is taken as perfectly ordered, and any mixing of its elements on one kind of site, as in a solid solution, would usually lower the conductivity, and greatly if their masses differ widely.", "The forces are those of the antiferromagnetic state that was calculated, at 0 K. Heat that the spins carry is left out, and so is their scattering of phonons. That scattering would lower the lattice's part, above all where the spins are disordered. In our test at 300 K, MnF₂, MnO and MnTe, and NiO and Fe₂O₃ with a U, came out at 0.7 to 1.4 times their measured conductivities, but Cr₂O₃ at 3.4 times.", "An element's sites are numbered in the order in which the structure lists them.", "Wavevectors q are in the reciprocal axes of the conventional cell.", "The values leave out spin–orbit coupling.", "The remaining notes are on the crystal's structure and ground state.", "The gap in r²SCAN+U may be too narrow, but a U on Mo or W can also open a gap in a crystal that is really a metal.", "r²SCAN+U can choose the wrong magnetic order, or give one to a crystal that really has none."], "caution": "Some of these results are doubtful; see the notes after them.", "values": {"conductivity_W_per_m_K": null}, "structure": {"cell": {"a": 5.805, "c": 8.376}, "sites": [["Ba", "4d", 0, 0.5, 0.25], ["Hf", "2a", 0, 0, 0], ["Mo", "2b", 0, 0, 0.5], ["O", "4e", 0, 0, 0.2477], ["O", "8h", 0.2542, 0.2542, 0]], "relaxed_in": "r²SCAN+U (U = 2.7 eV on Mo)", "starting_structure": "a calculated one from the Alexandria database"}, "ground_state": {"method": "r²SCAN+U", "program": "dft", "energy_above_hull_meV_per_atom": 7, "magnetic_order": "antiferromagnetic"}, "notes_on_the_results": {"notes": ["The conductivity isn't settled, since the fitted force constants miss the harmonic forces by 11.1%, where the limit is 5%. That is a failure of the fit, which in a magnet or a metal can come of the electrons changing their state as the atoms move.", "The fitted force constants miss the cubic forces by 44.7%, where the limit is 25%. That is a failure of the fit, which in a magnet or a metal can come of the electrons changing their state as the atoms move. The solution itself came to 3.64 W/(m K), as a mean over directions. That and the figures below may be far off, and count as no values. The force constants were fitted to the forces in 44 randomly displaced supercells, with Born charges found by perturbation theory with PBEsol+U, on the crystal as relaxed in that, with a U of 4.38 eV on Mo.", "By direction, the solution came to 3.91 W/(m K) in the plane of a and b, and 3.11 along c.", "The heat capacity is 2.78 MJ/(m³ K). In displacements as large as classical thermal motion's, the cubic forces are 24% of the harmonic ones. The strongest bonds set that figure, which says little of a loosely held atom. Over all the modes, most of which carry little heat, the phonons' widths are on average 4.7% of their frequencies. Four-phonon collisions make 9% of the scattering of those that carry the heat.", "Half of the heat is carried by phonons below 92 cm⁻¹, and nine tenths below 264, in a spectrum that reaches 803. Half is carried by free paths of over 6.4 nm, in modes that hold 2.6% of the heat capacity. Half is carried by phonons that are faster than 2.7 km/s, and half by those that live longer than 2.8 ps. These medians follow whichever modes still carry the heat, so more scattering can raise them.", "By frequency, in steps of 50 cm⁻¹ from zero, the shares of the heat are 23, 29, 20, 13, 4, 4 and 3%, with 4% above 350. By branch, counted from the lowest at each wavevector, the first 6 carry 14, 15, 23, 1, 1 and 1%, and the other 24 together 45%.", "These are the 8 modes with the largest shares of the heat on this mesh of 810 wavevectors, each with its number of equivalent wavevectors, its frequency, speed and lifetime, and their joint share: branch 3 at q = (1/9, 0, 0), ×4, 40 cm⁻¹, 6.2 km/s, 22 ps, 6.3%; branch 3 at q = (1/9, 0, 1/5), ×8, 60 cm⁻¹, 5.5 km/s, 10.0 ps, 4.6%; branch 3 at q = (1/9, 1/9, 1/5), ×8, 70 cm⁻¹, 5.2 km/s, 6.5 ps, 2.4%; branch 1 at q = (1/9, 0, 0), ×4, 20 cm⁻¹, 3.1 km/s, 28 ps, 2.1%; branch 2 at q = (1/9, 0, 0), ×4, 25 cm⁻¹, 3.7 km/s, 16 ps, 1.7%; branch 3 at q = (2/9, 1/9, 1/5), ×16, 91 cm⁻¹, 4.0 km/s, 4.5 ps, 1.6%; branch 2 at q = (1/9, 0, 1/5), ×8, 35 cm⁻¹, 3.2 km/s, 9.5 ps, 1.6%; branch 2 at q = (1/9, 1/9, 0), ×4, 32 cm⁻¹, 3.3 km/s, 20 ps, 1.5%. The modes nearest Γ also stand for the longer waves that the mesh misses, so their shares, and those of the lowest frequencies, depend on the mesh.", "It would be 9% higher without four-phonon scattering, the same with one isotope of each element, and the same by relaxation times. Tunnelling between modes gives 15% of it, or 0.54 W/(m K), which is left out of the shares of the heat above. Our own correction for the longest sound waves, which phono3py's mesh samples poorly, gives 9% of the conductivity. In grains of 100 nm, whose walls scatter every phonon, it is 3.12 W/(m K), or 86% as much. That includes 0.54 W/(m K) of tunnelling, which was calculated again with the walls' scattering added to the modes' widths. Of the heat in those grains, tunnelling aside, half is carried below 129 cm⁻¹ and nine tenths below 285, and the lowest three branches carry 43%. With tunnelling, the conductivity within such a grain is 3.31 W/(m K) along a, 3.31 along b and 2.73 along c. Tunnelling isn't calculated again for the mean values without four-phonon scattering and with one isotope of each element, but is held at 0.54 W/(m K).", "By the fitted force constants, the lowest optical mode at Γ is 108 cm⁻¹, moving the atoms mostly perpendicular to c, with 100% of its kinetic energy on O (100% on O2); and the lowest mode of the waves that double the cell, at q = (1/2, 0, 1/2), is 83 cm⁻¹, with 74% of its kinetic energy on Ba and 20% on Hf. A mode can be low because its atoms are heavy, so these shares needn't show which atom is held most loosely.", "At 600 K its phonons are strongly damped. Heat then also shifts their frequencies, which is left out, and can change the value by a third or more.", "A separate calculation of its harmonic spectrum, by frozen waves, found no imaginary mode at its own wavevectors."]}, "run_times": {"this_property": ["Drawing of randomly displaced supercells: 1 s on 4 vCPUs (AMD EPYC).", "r²SCAN+U single point, 48 runs (spin-polarised): from 57 s (80 atoms, 4 k-points) to 17 min (100 atoms, 12 k-points) on 16 vCPUs (AMD EPYC), summing to 2.2 h.", "PBEsol+U single point, 5 runs (20 atoms, spin-polarised): from 7 s (36 k-points, light settings) to 17 s (150 k-points) on 4 vCPUs (AMD EPYC), summing to 53 s.", "PBEsol+U single point (20 atoms, 256 k-points, spin-polarised): 13 s on 16 vCPUs (AMD EPYC).", "PBEsol+U search for the lowest filling of the orbitals, 2 runs (20 atoms, 8 k-points, spin-polarised, light settings): 5 to 32 s each on 4 vCPUs (AMD EPYC).", "PBEsol+U relaxation (20 atoms, 64 k-points, spin-polarised, 7 steps): 15 s on 16 vCPUs (AMD EPYC).", "PBEsol+U single point with band energies, 2 runs (20 atoms, 150 k-points, spin-polarised): 8 s (bands at 14 k-points) and 22 s (bands at 68 k-points) on 16 vCPUs.", "PBEsol+U DFPT permittivity and Born charges with their ground state (20 atoms, 150 k-points, further k-points of its own for the field's response, spin-polarised): 1.8 min on 16 vCPUs (AMD EPYC).", "phono3py and FourPhonon, phonon Boltzmann transport with three-phonon scattering and randomly sampled four-phonon processes, after a fit of force constants to given forces (10 atoms, 810 three-phonon q-points): 2.5 min on 16 vCPUs (AMD EPYC).", "Together these used 37 vCPU-hours."]}}